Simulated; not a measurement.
{"formula": "SrIr2Sn2", "space_group": "I4/mmm", "property": "Mössbauer parameters", "of": {"nucleus": "193Ir"}, "method": {"name": "r²SCAN", "program": "dft", "known_error": "These runs use's own PAW data, which differ from the ground state's."}, "notes": ["Spin–orbit coupling is left out, which can move the gradients at and beside Ir and Sn. In our tests it moved some heavy elements' by next to nothing, and Bi's in Bi₂Se₃ by over half."], "values": {"sites": {"Ir": {"isomer_shift_mm_per_s": -1.08, "quadrupole_splitting_mm_per_s": -0.15, "Vzz_1e21_V_per_m2": -0.95, "asymmetry": 0, "Vzz_axis": "along c"}}}, "structure": {"cell": {"a": 4.428, "c": 11.51}, "sites": [["Sr", "2a", 0, 0, 0], ["Ir", "4d", 0, 0.5, 0.25], ["Sn", "4e", 0, 0, 0.3703]], "relaxed_in": "r²SCAN", "starting_structure": "a calculated one from the Open Quantum Materials Database"}, "ground_state": {"method": "r²SCAN", "program": "dft", "energy_above_hull_meV_per_atom": 49, "magnetic_order": "none"}, "notes_on_the_results": {"notes": ["The parameters are for atoms at rest. Velocities are for the γ ray of 73 keV. The splitting has the sign of eQVzz, for the ground level's tabulated quadrupole moment Q of +751 mb (Stone, IAEA, INDC(NDS)-0833, 2021).", "At Ir, a coarser mesh of k-points changes the quadrupole splitting by 0.02 mm/s.", "By Löwdin's projections in the DFT code, Ir's d orbitals hold 8.19 electrons, and dxy + dx²−y² − (dxz + dyz)/2 − dz² is −0.17, with z along the axis of Vzz. These counts move charge from anions to cations, so they compare only between sites with like neighbours, and to about 0.03 electron. A positive imbalance makes Vzz more positive, but uneven p orbitals, which aren't counted, often outweigh it.", "The isomer shift is against Ir metal, from the density at the nucleus by a straight line that is fitted to the measured shifts of 7 sites. So few sites make the known error itself unsure, and five of them are complex ions, which we calculated in salts of our own choice.", "The remaining notes are on the crystal's structure and ground state.", "The crystal lies 49 meV per atom above another structure of this formula, one from OQMD in space group P4/nmm."]}, "run_times": {"this_property": ["r²SCAN single point with electric field gradients (5 atoms, 4,000 k-points): 46 s on 4 vCPUs (Intel Xeon).", "r²SCAN single point with electric field gradients on a coarser k-mesh as a check (5 atoms, 1,600 k-points): 20 s on 4 vCPUs (Intel Xeon).", "r²SCAN single point (5 atoms, 864 k-points): 15 s on 4 vCPUs (Intel Xeon).", "Together these used 5.4 vCPU-minutes."]}}